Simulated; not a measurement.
{"formula": "Rb2Ti2Se5", "space_group": "C2/c", "property": "relaxed structure and formation energy", "method": {"name": "r²SCAN+rVV10", "program": "dft"}, "notes": ["A learned potential took the relaxation's first steps, and DFT finished it. No distortion of lower symmetry was looked for, except any that an order of spins or orbitals brings, so the crystal may be unstable against one.", "The hull is built from a list of measured and predicted phases of these elements, in the same method. Most of those were relaxed by a learned potential and then loosely by DFT, which in a few left the potential's cell as it was.", "In our tests the cohesive energies of 22 transition metals missed by 0.4 eV per atom on average, and a compound carries its elements' errors in proportion.", "A label such as Se1 counts that element's sites, in the structure's order.", "The formation energy is relative to bcc Rb, ω-Ti (lower in r²SCAN+rVV10 than its usual form) and trigonal Se.", "Our list of phases has no other structure of this formula, so none was compared.", "The gap in r²SCAN+rVV10 is typically 20 to 30% too narrow, by our tests."], "structure": {"cell": {"a": 10.992, "b": 7.877, "c": 12.483, "beta": 109.01}, "sites": [["Rb", "8f", 0.2207, 0.1629, 0.3153], ["Ti", "8f", 0.0982, 0.3485, 0.9412], ["Se", "4e", 0, 0.7859, 0.25], ["Se", "8f", 0.0079, 0.3685, 0.1024], ["Se", "8f", 0.188, 0.0592, 0.0356]], "relaxed_in": "r²SCAN+rVV10", "before_relaxation": {"source": "a calculated one from the Open Quantum Materials Database", "space_group": "C2/c", "cell": {"a": 11.097, "b": 8.108, "c": 12.598, "beta": 109.21}, "sites": [["Rb", "8f", 0.2212, 0.167, 0.3174], ["Ti", "8f", 0.0991, 0.3517, 0.9407], ["Se", "4e", 0, 0.7756, 0.25], ["Se", "8f", 0.0057, 0.3711, 0.0999], ["Se", "8f", 0.1857, 0.0671, 0.0342]]}}, "values": {"formation_energy_eV_per_atom": -1.38, "energy_above_hull_meV_per_atom": 31, "cohesive_energy_eV_per_atom": 4.16, "band_gap_eV": 1.17, "gap_is_direct": false, "least_direct_gap_eV": 1.37, "density_g_per_cm3": 4.3, "volume_Å3_per_atom": 28.39, "magnetic_order": "none", "dimensions_of_bonding": 3, "is_polar": false, "nearest_neighbours_Å": {"Ti–Se": 2.39, "Rb–Se": 3.33}, "neighbours": {"Rb": "9 Se at 3.33 to 3.94 Å and 2 Ti at 3.92 and 3.93 Å", "Ti": "5 Se at 2.39 to 2.61 Å [distorted TiSe₅ trigonal bipyramid]", "Se1": "2 Ti at 2.51 Å (130° apart) and 4 Rb (2 at 3.56 and 2 at 3.75 Å)", "Se2": "2 Ti at 2.49 and 2.52 Å (99° apart) and 4 Rb at 3.33 to 3.94 Å", "Se3": "2 Ti at 2.39 and 2.61 Å (90° apart) and 3 Rb (1 at 3.38, 1 at 3.49 and 1 at 3.61 Å)"}, "shortest_distances_of_other_pairs_Å": {"Ti–Ti": 3.54}, "lowest_mixture_of_other_formulas": [{"formula": "Rb2TiSe3", "space_group": "C2/c", "share_of_atoms": 0.667, "formation_energy_eV_per_atom": -1.464, "structure_is_from": "Alexandria"}, {"formula": "TiSe2", "space_group": "P-3m1", "share_of_atoms": 0.333, "formation_energy_eV_per_atom": -1.304, "structure_is_from": "the Materials Project"}], "energy_above_that_mixture_meV_per_atom": 31}, "notes_on_the_results": {"notes": ["Through its 5 Se, Ti shares edges with 2 Ti, and a corner with 1 Ti (Ti–Se–Ti 130°). That count leaves out Rb.", "The relaxed crystal is itself among the listed phases, one from OQMD.", "No moments survive from a start with parallel spins.", "The band gap is indirect, from a point near k = (0.06, 0.22, −0.06) to a point near k = (0.81, 0, −0.05). The least direct gap lies at a point near k = (0.54, 0, 0.05). Here k is in the reciprocal axes of the conventional cell."], "on_the_method": {"known_error": "On compounds with a large volume per atom in our tests, it missed measured formation enthalpies by 0.06 eV per atom and volumes by 1.7% on average. Its competing phases and elements may have used any of our builds. Put on one zero, their energies agreed within 0.13 meV per atom in nine of ten, but about one magnetic run in fifty ended in another state."}}, "run_times": {"relaxation_and_ground_state": ["The learned potential PET-MAD, first guess at the structure, which DFT may not use (18 atoms): 18 s on 4 vCPUs (Intel Xeon).", "r²SCAN+rVV10 single point, 2 runs (18 atoms): 26 s (72 k-points) and 49 s (24 k-points, spin-polarised) on 4 vCPUs.", "r²SCAN+rVV10 relaxation (18 atoms, 24 k-points, 6 steps): 39 s on 4 vCPUs (Intel Xeon 6975P-C).", "r²SCAN+rVV10 single point with band energies, 3 runs (18 atoms, 24 k-points): from 31 s (bands at 38 k-points) to 54 s (bands at 44 k-points) on 4 vCPUs, summing to 2.0 min.", "Together these used 17 vCPU-minutes."]}}